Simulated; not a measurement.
{"formula": "Hf8In", "space_group": "I4/mmm", "property": "Bader charges", "method": {"name": "r²SCAN, with Bader's analysis of the density", "program": "our DFT code", "known_error": "In our tests on over 100 crystals, our DFT code's and VASP's mean charges of an element differed by 0.01 e in the median, and by about 0.3 e at most, in perchlorates, where our DFT code's match a calculation with all the electrons."}, "notes": ["Sites are numbered by element in the order of the structure's list, and are given only where an element's atoms differ by 0.05 e or more.", "A Bader charge is not an oxidation state: in a salt it's usually smaller, and in an alloy it also counts how the atoms share the space.", "Our own script averages the atoms' charges, and gives any maximum of the density on a bond between two like atoms of a non-metal or metalloid to those atoms.", "Electrons between the atoms, as in an electride, count as an atom's unless the density has a maximum there.", "The values leave out spin–orbit coupling."], "structure": {"cell": {"a": 9.574, "c": 4.352}, "sites": [["Hf", "8h", 0.331, 0.331, 0], ["Hf", "8i", 0.3356, 0, 0], ["In", "2a", 0, 0, 0]], "relaxed_in": "r²SCAN", "starting_structure": "a calculated one from the Alexandria database"}, "values": {"mean_charges_e": {"Hf": 0.19, "In": -1.35}, "charges_of_unlike_sites_e": {"Hf1": 0.03, "Hf2": 0.34}, "mean_basin_volumes_Å3": {"Hf": 21.4, "In": 27.8}, "electrons_outside_the_atoms_per_formula_unit": 0.14}, "ground_state": {"method": "r²SCAN", "program": "our DFT code", "energy_above_hull_meV_per_atom": 19, "magnetic_order": "none"}, "notes_on_the_results": {"notes": ["The density has maxima away from the nuclei, whose 0.14 electrons per formula unit belong to no atom."]}, "run_times": {"this_property": ["Our DFT code, r²SCAN single point with Bader charges (9 atoms, 648 k-points): 49 s on 4 vCPUs (AMD EPYC)."]}}